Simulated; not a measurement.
{"formula": "Ca2Ni2In", "space_group": "Cmmm", "property": "Bader charges", "method": {"name": "r²SCAN, with Bader's analysis of the density", "program": "our DFT code", "known_error": "In our tests on over 100 crystals, our DFT code's and VASP's mean charges of an element differed by 0.01 e in the median, and by about 0.3 e at most, in perchlorates, where our DFT code's match a calculation with all the electrons."}, "notes": ["A Bader charge is not an oxidation state: in a salt it's usually smaller, and in an alloy it also counts how the atoms share the space.", "Our own script averages the atoms' charges, and gives any maximum of the density on a bond between two like atoms of a non-metal or metalloid to those atoms.", "Electrons between the atoms, as in an electride, count as an atom's unless the density has a maximum there."], "caution": "The crystal's structure or ground state is in some doubt; see the notes after the results.", "structure": {"cell": {"a": 3.89, "b": 13.334, "c": 4.123}, "sites": [["Ca", "4i", 0, 0.138, 0], ["Ni", "4j", 0, 0.2978, 0.5], ["In", "2c", 0.5, 0, 0.5]], "relaxed_in": "r²SCAN", "starting_structure": "a calculated one from the Alexandria database"}, "values": {"mean_charges_e": {"Ca": 1.31, "Ni": -0.9, "In": -0.83}, "mean_basin_volumes_Å3": {"Ca": 14.4, "Ni": 21.2, "In": 35.6}}, "ground_state": {"method": "r²SCAN", "program": "our DFT code", "energy_above_hull_meV_per_atom": 72, "magnetic_order": "ferromagnetic", "kind_of_order_is_decided_in_this_method": false}, "notes_on_the_results": {"notes": ["The remaining notes are on the crystal's structure and ground state.", "Another structure of this formula, one built by analogy with a form of Ca₂Pd₂In, in space group C2/c, lies 39 meV per atom below the crystal.", "DFT often gives a metal weak moments that the real one lacks, so this one's may not be real."]}, "run_times": {"this_property": ["Our DFT code, r²SCAN single point with Bader charges (5 atoms, 864 k-points, spin-polarised): 2.2 min on 4 vCPUs (Intel Xeon)."]}}